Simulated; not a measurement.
{"formula": "Sr4InN", "space_group": "Cmcm", "property": "relaxed structure and formation energy", "method": {"name": "r²SCAN+rVV10", "program": "dft", "known_error": "On layered crystals in our tests, it missed measured formation enthalpies by 0.08 eV per atom and volumes by 1.9% on average. Its competing phases and elements may have used any of our builds. Put on one zero, their energies agreed within 0.13 meV per atom in nine of ten, but about one magnetic run in fifty ended in another state."}, "notes": ["A learned potential took the relaxation's first steps, and DFT finished it. No distortion of lower symmetry was looked for, except any that an order of spins or orbitals brings, so the crystal may be unstable against one.", "The hull is built from a list of measured and predicted phases of these elements, in the same method. Most of those were relaxed by a learned potential and then loosely by DFT, which in a few left the potential's cell as it was.", "The states at the Fermi level are averaged over about 0.1 eV.", "A label such as Sr1 counts that element's sites, in the structure's order.", "The formation energy is relative to fcc Sr (ferromagnetic in r²SCAN+rVV10, unlike the real metal; the moments lower that metal by about 8 meV per Sr atom), fcc In and N₂ molecules.", "Our list of phases has no other structure of this formula, so none was compared.", "r²SCAN+rVV10 can give a metal moments that are too large, or that the real one lacks, and can choose the wrong order."], "caution": "Some of these results are doubtful; see the notes after them.", "values": {"formation_energy_eV_per_atom": -0.57, "energy_above_hull_meV_per_atom": 24, "cohesive_energy_eV_per_atom": 3.11, "band_gap_eV": 0.0, "states_at_fermi_level_per_eV_per_atom": 0.5, "unenhanced_sommerfeld_coefficient_mJ_per_K2_per_mol_of_atoms": 1.17, "density_g_per_cm3": 4.06, "volume_Å3_per_atom": 32.67, "magnetic_order": "ferromagnetic", "kind_of_order_is_decided_in_this_method": false, "net_moment_μB_per_formula_unit": 0.14, "dimensions_of_bonding": 2, "is_polar": false, "nearest_neighbours_Å": {"Sr–N": 2.46, "Sr–In": 3.57}, "neighbours": {"Sr1": "2 N at 2.64 Å (180° apart), 8 Sr (2 at 3.51, 4 at 3.65 and 2 at 3.75 Å) and 4 In at 3.89 Å", "Sr2": "2 N at 2.67 Å (171° apart), 8 Sr (4 at 3.65 and 4 at 3.73 Å) and 3 In at 3.78 Å", "Sr3": "1 N at 2.46 Å, 1 Sr at 3.51 Å and 2 In at 3.57 Å", "In": "11 Sr (4 at 3.57, 3 at 3.78 and 4 at 3.89 Å)", "N": "6 Sr (2 at 2.46, 2 at 2.64 and 2 at 2.67 Å) [NSr₆ octahedron, angles 87 to 96°]"}, "lowest_mixture_of_other_formulas": [{"formula": "Sr6In2N", "space_group": "Fm-3m", "share_of_atoms": 0.75, "formation_energy_eV_per_atom": -0.55, "structure_is_from": "Alexandria"}, {"formula": "Sr2N", "space_group": "R-3m", "share_of_atoms": 0.25, "formation_energy_eV_per_atom": -0.724, "structure_is_from": "the Materials Project"}], "energy_above_that_mixture_meV_per_atom": 24}, "structure": {"cell": {"a": 5.331, "b": 19.618, "c": 7.498}, "sites": [["Sr", "4a", 0, 0, 0], ["Sr", "4c", 0, 0.416, 0.25], ["Sr", "8f", 0, 0.1789, 0.5069], ["In", "4c", 0, 0.6086, 0.25], ["N", "4c", 0, 0.9054, 0.25]], "relaxed_in": "r²SCAN+rVV10", "before_relaxation": {"source": "a calculated one from the Alexandria database", "space_group": "Cmcm", "cell": {"a": 5.394, "b": 19.943, "c": 7.572}, "sites": [["Sr", "4a", 0, 0, 0], ["Sr", "4c", 0, 0.4153, 0.25], ["Sr", "8f", 0, 0.1778, 0.5064], ["In", "4c", 0, 0.6085, 0.25], ["N", "4c", 0, 0.905, 0.25]]}}, "notes_on_the_results": {"notes": ["A rougher run with slight opposed spins ended close enough in energy to parallel spins that those may not be the lowest, so the kind of order isn't decided.", "In a separate calculation of its elastic constants at 0 K, a strain lowered the structure's energy, so it came out mechanically unstable. These values are for it undistorted.", "The strongest bonds, judged by their lengths, form layers, and the shortest contact between those is Sr–Sr at 3.86 Å.", "The relaxed crystal is itself among the listed phases, one from Alexandria.", "The Sr–Sr contact of 3.86 Å isn't counted as a bond, but is at most 5% longer than the bonds in Sr metal, so the crystal's bonding may well be three-dimensional after all."]}, "run_times": {"relaxation_and_ground_state": ["The learned potential PET-MAD, first guess at the structure, which DFT may not use (12 atoms): 13 s on 4 vCPUs (Intel Xeon).", "r²SCAN+rVV10 single point, 2 runs (12 atoms): 14 s (120 k-points, light settings) and 25 s (36 k-points, spin-polarised) on 4 vCPUs (AMD EPYC).", "r²SCAN+rVV10 single point, 13 runs: from 10 s (12 atoms, 216 k-points) to 48 s (24 atoms, 60 k-points, spin-polarised, light settings) on 16 vCPUs (AMD EPYC), summing to 5.1 min.", "r²SCAN+rVV10 relaxation, 2 runs (12 atoms, 135 k-points, 5 steps): 19 s and 28 s (spin-polarised) on 16 vCPUs (AMD EPYC).", "r²SCAN+rVV10 single point with band energies (12 atoms, 240 k-points, bands at 123 k-points, spin-polarised): 38 s on 16 vCPUs (AMD EPYC).", "Together these used 1.8 vCPU-hours."]}}